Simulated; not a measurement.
{"fragment": "N2", "formula": "N2", "covered_by": "PF3*, 3 in the cell, or 2.9 a nm²", "face": "Ir(111)", "about": "Part of a network of reactions for the thermal atomic layer deposition of Ir on itself. The slab was cut from the crystal at rev-vdW-DF2's lattice (a = 3.859 Å), and is 11.1 Å thick, with its lowest 67% of atoms held. In rev-vdW-DF2's tests of this slab with Cl, CO and an adatom, a finer k-mesh than the energies' moved an energy of adsorption by up to 0.02 eV (1.0%), a wider cell (where the site was the same) by 0.05 eV (2.3%), and more held layers by 0.06 eV (2.9%), where the percentages are of those energies' mean size.", "method": "Plane-wave PAW DFT in our DFT code. rev-vdW-DF2 made the structures and vibrations, from starts that learned potentials proposed, and r²SCAN+rVV10, optB88-vdW and RPBE are single points on those structures. optB88-vdW is close kin to rev-vdW-DF2, so their agreement shows little. RPBE has no dispersion, so it binds large fragments too weakly, to the slab and to each other. A star marks what is adsorbed. Energies are electronic, with no zero-point energy unless they say so. PET-MAD ran with D3 dispersion. The slab is Ir96, with its lowest 64 atoms held, in a cell of 1.03 nm² by 27.5 Å, with a dipole correction. Its k-mesh is 2×2 shifted for structures and 3×3 shifted for energies, which are extrapolated from a Gaussian smearing of 0.2 eV. Each energy had a search for lower electronic states. rev-vdW-DF2's also tested for a magnet, and the other methods have spin only where it found one. In a bond or a structure the slab's atoms are marked (s) and the layer's (l), and z is from the slab's highest atom under the layer alone. Atoms count as bonded within 1.22 times the sum of their covalent radii plus 0.1 Å, and hollows of different stacking aren't told apart. Wavenumbers are with the slab held still, so by the reduced mass the stretch of a bond to one of its atoms is too low, by up to about half where that atom is much the lighter. The layer is held still too, so the stretch of a heavy atom's bond to one of its light atoms can be several times too low. The layer's copies are spectators, and whatever the equation names is added to them. Every structure has that same count, which stay whole on the slab but are arranged anew, and its energy is taken against the layer alone, as its own search arranged it, which needn't be the lowest way. What is added can squeeze the spectators into the rest of a small cell, which can cost more than on a wide face at this coverage. Only a metal atom that is added, bare or in a complex, may bond to spectators, and not if one of its ligands is their like. Any other bond to one counts as another species, and so as another step. Whether such a layer would form, or last at a process's temperature, isn't tested here.", "the_layer_alone_in_rev-vdW-DF2": {"copies_by_their_bonds": {"P to 1 Ir": 3}}, "known_errors": ["Against 9 binding energies of H, O and small molecules on Ru, Rh and Ir, derived from measurements, the mean absolute error was 0.33 eV (29% of the mean size) in rev-vdW-DF2, 0.49 (43%) in r²SCAN+rVV10, 0.33 (29%) in optB88-vdW and 0.29 (25%) in RPBE. In rev-vdW-DF2, all of them were too strong. RPBE's error is mostly that of NH₃ and two alkanes, which it binds too weakly or not at all. In rev-vdW-DF2, 7 differences between them of over 0.2 eV (0.61 on average) were 25% off, and 100% had the right sign. So rev-vdW-DF2 missed our pass mark (0.2 eV and 25%, with differences under 50% off and 85% right in sign). Trends between faces are barely tested. No measured case had a halogen, a precursor or a large ligand, or was on Mo or a compound.", "That check is of clean faces. Among spectators only two values were checked, water's binding among O on Ru and CO's barrier to burning among O on Rh (with 0.44 of a layer, against the measured 0.5), and the mean absolute error was 0.18 eV (20% of the mean size) in rev-vdW-DF2, 0.33 (37%) in r²SCAN+rVV10, 0.18 (21%) in optB88-vdW and 0.27 (30%) in RPBE. These are too few for a pass.", "A lower arrangement may exist. A fragment that is no step's reactant has seldom had such a start.", "Of 161 random states and tops on covered faces, a search twice as long from another seed found one lower by over 0.1 eV for 29 (18%), by 1.12 eV at most, and only a higher one for 25. It found one for 1 of the 2 that had none.", "In 14 random cases with no spin in the narrower cells, VASP's r²SCAN+rVV10 gave the saddles' heights over their two ends within 0.008 eV of this program's on average (1.0% of their mean size), and 0.04 eV at worst."], "search": "The learned potential PET-MAD relaxed 72 starts, and then 32 changes to the lowest. Another learned potential relaxed the lowest again. DFT relaxed 5 of the proposed structures.", "reaction": "N2(g) → N2*", "its_energy_eV": {"covered": {"rev-vdW-DF2": -0.62, "r²SCAN+rVV10": -0.75, "optB88-vdW": -0.63, "RPBE": -0.14, "range": "0.61 eV, 114% of their mean size (0.13 eV without RPBE)", "signs": "agree"}, "clean": {"rev-vdW-DF2": -0.62, "r²SCAN+rVV10": -0.77, "optB88-vdW": -0.6, "RPBE": -0.18}}, "rise_from_the_clean_face_eV": {"rev-vdW-DF2": 0.0, "r²SCAN+rVV10": 0.02, "optB88-vdW": -0.03, "RPBE": 0.03, "range": "0.06 eV, of values near zero (0.05 eV without RPBE)", "signs": "too near zero to tell"}, "in_rev-vdW-DF2": {"bonded": "N to 1 Ir", "bonded_on_the_clean_face": "N to 1 Ir", "bonds_to_the_slab_Å": {"N2–Ir(s)": [1.93]}, "own_bonds_Å": {"N1–N2": 1.12}, "bader_charge_e": -0.17, "bader_charges_e": {"N1": 0.09, "N2": -0.26}, "work_function_eV": {"the_layer_alone": 5.55, "with_it": 5.54}, "wavenumbers_cm-1": "74 83 380 381 382 2153", "to_the_nearest_spectators_Å": ["N1–F(l) 3.37", "N1–F(l) 3.38", "N1–F(l) 4.08"], "structure_Å": "N1 0.00 0.00 2.99; N2 0.00 0.01 1.87; Ir(s) -0.01 0.02 -0.05; F(l) 3.08 -1.37 2.90; F(l) -2.73 1.98 2.89; F(l) -2.05 -3.53 2.92"}, "run_times": ["a search for a fragment's layers with the learned potential PET-MAD (128 atoms): 2,328 s on 16 vCPUs (AMD EPYC).", "anneals by molecular dynamics, and relaxations with a learned potential, and not DFT (108 atoms): 124 s on one shared H100.", "relaxations with a learned potential, and not DFT, 2 runs (108 to 110 atoms): 2 s each on one shared H100.", "rev-vdW-DF2 relaxation of a slab in our DFT code, 9 runs (108 to 110 atoms): 72 to 278 s each on 16 vCPUs (AMD EPYC, Intel Xeon).", "rev-vdW-DF2 single point on a slab in our DFT code, with a search for lower electronic states, 3 runs (108 to 110 atoms): 36 to 469 s each on 16 vCPUs (AMD EPYC).", "a search for a fragment's poses with the learned potential PET-MAD (98 atoms): 188 s on 16 vCPUs (AMD EPYC).", "a search for a fragment's poses among spectators with the learned potential PET-MAD (110 atoms): 395 s on 16 vCPUs (Intel Xeon).", "r²SCAN+rVV10 single point on a slab in our DFT code, with a search for lower electronic states, 2 runs (108 to 110 atoms): 253 to 363 s each on 16 vCPUs (AMD EPYC, Intel Xeon).", "optB88-vdW single point on a slab in our DFT code, with a search for lower electronic states, 2 runs (108 to 110 atoms): 64 to 82 s each on 16 vCPUs (AMD EPYC, Intel Xeon).", "RPBE single point on a slab in our DFT code, with a search for lower electronic states, 2 runs (108 to 110 atoms): 71 to 89 s each on 16 vCPUs (AMD EPYC, Intel Xeon).", "rev-vdW-DF2 force constants of an adsorbate by finite differences in our DFT code (110 atoms): 637 s on 16 vCPUs (Intel Xeon)."]}